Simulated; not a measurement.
{"formula": "LaOTeSe2", "space_group": "P4/nmm", "property": "band gap", "method": {"name": "HSE06, without phonons or spin–orbit coupling, but for the values that name the coupling", "program": "dft", "known_error": "In our tests HSE06 closed several narrow gaps, of up to 0.3 eV, and an optical one of 0.75 eV. A zero can also be false where the real crystal has a lower symmetry."}, "notes": ["The calculation keeps the crystal's symmetry, so it could miss a gap that needs orbitals or charges to order, or atoms to pair."], "values": {"band_gap_eV": 0.0, "band_gap_with_spin_orbit_eV": 0.0}, "structure": {"origin_choice": 2, "cell": {"a": 4.15, "c": 13.925}, "sites": [["La", "2c", 0.25, 0.25, 0.0874], ["O", "2a", 0.75, 0.25, 0], ["Te", "2c", 0.25, 0.25, 0.6226], ["Se", "2c", 0.25, 0.25, 0.3881], ["Se", "2c", 0.25, 0.25, 0.8056]], "relaxed_in": "r²SCAN", "starting_structure": "a calculated one from the Alexandria database"}, "ground_state": {"method": "r²SCAN", "program": "dft", "energy_above_hull_meV_per_atom": 0, "band_gap_eV": 0.0, "band_gap_with_spin_orbit_eV": 0.0, "magnetic_order": "none"}, "notes_on_the_results": {"notes": ["When HSE06 is made self-consistent with spin–orbit coupling, there is still no gap."]}, "run_times": {"this_property": ["HSE06 single point with band energies (10 atoms, 98 k-points, bands at 7 k-points): 3.6 min on 16 vCPUs (AMD EPYC).", "r²SCAN+SOC single point with band energies (10 atoms, 128 k-points, with a search for the band edges over many further k-points): 31 s on 16 vCPUs (AMD EPYC).", "HSE06+SOC single point with band energies (10 atoms, 98 k-points, bands at 4 k-points): 12 min on 32 vCPUs (AMD EPYC).", "Together these used 7.5 vCPU-hours."]}}